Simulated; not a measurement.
{"formula": "AlN", "space_group": "P6_3mc", "property": "an insulator's band gap by Slater's half-occupation idea, a semilocal stand-in for GW", "method": {"name": "the DFT-1/2 method, starting from the crystal as relaxed in r²SCAN", "program": "VASP 6.6.1; Quantum ESPRESSO 7.5 for the free atoms' tabulated potentials", "run_in": "PBEsol-1/2", "in_general": "Ferreira, Marques and Teles's method (2008) adds to PBEsol the change in an atom's potential on losing half an electron, cut off to give the widest gap. It is self-consistent, without spin–orbit coupling. Against Tran and Blaha's measured gaps (2017), ours average 0.3 eV too wide for 32 semiconductors (at worst 1.0), and too narrow for five wide-gap oxides (0.5), seven wide-gap halides (1.0), and copper(I) oxide and halides (0.9). Quantum ESPRESSO's atomic code gives that change in the potential, and VASP the levels. Our own scripts trim the change, add it to the PAW data, choose the shells and radii, and find the band edges.", "caveats": ["Its base functional and its rule for d shells were kept here partly because the alternatives overshot measured gaps further, and this crystal may have been among those compared."]}, "values": {"band_gap_in_PBEsol-1/2_in_eV": 6.23, "excess_of_the_least_direct_gap_over_the_band_gap_in_PBEsol-1/2_in_eV": 0}, "structure": {"cell": {"a": 3.107, "c": 4.978}, "sites": [["Al", "2b", "1/3", "2/3", 0], ["N", "2b", "1/3", "2/3", 0.3816]], "relaxed_in": "r²SCAN", "starting_structure": "a measured one from the Crystallography Open Database"}, "notes_on_the_results": {"notes": ["Band gap in PBEsol-1/2, by VASP, on the structure that r²SCAN gave: 6.23 eV, direct, at Γ.", "In plain PBEsol, the valence top's projection on the atoms' orbitals is 97% N p. Half an electron was taken from N 2p.", "The radius was scanned on a coarser k-mesh, where plain PBEsol gives a gap of 4.17 eV. With N 2p's potential cut off at 1.33, 1.55 and 1.82 Å, the gap is 5.91, 6.23 and 5.89 eV, so 1.55 Å was taken.", "With the correction, the projection is 97% N p at the valence top, and 70% N s and 30% Al s at the conduction bottom. Only 47% of the bottom projects on the atoms' orbitals, so much of it lies outside their spheres, which those shares don't show.", "Band gap in r²SCAN itself, by our DFT code in the ground state: 4.88 eV, direct, at Γ."]}, "run_times": {"this_calculation": ["VASP, PBEsol-1/2 ground state and band-edge search, with the coarser runs that choose the correction (4 atoms, 320 k-points): 29 s on 16 vCPUs (AMD EPYC)."]}}